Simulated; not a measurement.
{"formula": "BeSiAsP", "space_group": "Cc", "property": "Pockels effect", "method": {"name": "r²SCAN perturbation theory for χ⁽²⁾, the Raman tensors, the Born charges and the vibrations at Γ, in a clamped cell at 0 K and at low optical frequency", "program": "The DFT code, with our own scripts for combining those by Veithen, Gonze and Ghosez's formula", "known_error": "In our tests on three crystals whose gaps in r²SCAN are under 1.5 eV, CdSe's r was 0.9 times the measured one, GaAs's 1.4 times, and CuCl's had the wrong sign."}, "notes": ["r is in Voigt's notation, with x along a, y along b and z normal to both. Symmetry gives the entries that aren't listed, and all change sign in the inverted crystal.", "Each largest value is over all polarisations of the light and directions of the field. The field's sense, which isn't given, is the one that makes r positive, and its parts' signs follow that.", "A field E changes the refractive index n by −n³rE/2.", "A direction in square brackets is a lattice vector's.", "The electrons' and the ions' parts are given for the six largest entries only.", "The remaining notes are on the crystal's structure and ground state.", "The gap in r²SCAN is typically 20 to 30% too narrow, by our tests."], "structure": {"cell": {"a": 7.39, "b": 7.39, "c": 6.372, "beta": 125.22}, "sites": [["Be", "4a", 0, 0.133, 0], ["Si", "4a", 0.0134, 0.3807, 0.4999], ["As", "4a", 0.1241, 0.1164, 0.7501], ["P", "4a", 0.1392, 0.3685, 0.2499]], "relaxed_in": "r²SCAN", "starting_structure": "a calculated one from the Open Quantum Materials Database"}, "values": {"largest_r_pm_per_V": 0.99, "largest_n3r_pm_per_V": 28.1, "largest_n3r_over_the_permittivity_along_the_field_pm_per_V": 2.73, "of_the_largest_r": {"light_polarised": "along [1 0 −1]", "field": "at θ = 57° from z and φ = 180° from x", "electrons_part_pm_per_V": 1.42, "ions_part_pm_per_V": -0.43, "clamped_permittivity_along_the_field": 10.3, "vibrations_that_give_most": [{"frequency_cm-1": 541, "part_pm_per_V": -0.75, "kinetic_energy": "74% on Be and 14% on P"}, {"frequency_cm-1": 203, "part_pm_per_V": 0.16, "kinetic_energy": "35% on As, 35% on P and 28% on Si"}]}, "r_pm_per_V": {"r23": -0.82, "r13": 0.81, "r42": -0.77, "r51": 0.76, "r11": -0.33, "r53": 0.16, "r21": 0.13, "r31": 0.13, "r62": 0.13, "r33": -0.02}, "electrons_parts_pm_per_V": {"r23": -1.09, "r13": 1.09, "r42": -1.07, "r51": 1.07, "r11": -0.42, "r53": 0.07}, "ions_parts_pm_per_V": {"r23": 0.27, "r13": -0.27, "r42": 0.3, "r51": -0.31, "r11": 0.09, "r53": 0.09}, "refractive_indices_for_light_polarised": {"at θ = 56° from z and φ = 0° from x": 3.011, "along b": 3.028, "along c": 3.058}}, "ground_state": {"method": "r²SCAN", "program": "dft", "energy_above_hull_meV_per_atom": 4, "magnetic_order": "none"}, "notes_on_the_results": {"notes": ["The electrons' response keeps r²SCAN's own gap, which is about 1.3 eV on its k-mesh, though a mesh can miss the band edges. The cell is clamped, as above its acoustic resonances, so the part that a piezoelectric strain adds is left out.", "The product n³r is largest for about the same light and field as r.", "The ratio of n³r to the clamped permittivity along the field is largest for about the same light and field as r."]}, "run_times": {"this_property": ["r²SCAN DFPT Raman tensors and χ⁽²⁾ with their ground state (8 atoms, 100 k-points, 900-point k-mesh for the density and further k-points of its own for the field's response): 6.0 min on 16 vCPUs (AMD EPYC).", "r²SCAN DFPT Γ-point phonons, permittivity and Born charges with their ground state (8 atoms, 147 k-points, 686-point k-mesh for the density and further k-points of its own for the field's response): 75 s on 16 vCPUs (AMD EPYC).", "Together these used 1.9 vCPU-hours."]}}